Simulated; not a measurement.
{"formula": "CsErZnSe3", "space_group": "Cmcm", "property": "the gap in a hybrid whose share of exact exchange follows the crystal's screening", "method": {"name": "a dielectric-dependent hybrid, starting from the crystal as relaxed in r²SCAN+rVV10", "program": "dft", "run_in": "DD-r²SCANH", "in_general": "DD-r²SCANH is r²SCAN with a share 1/ε∞ of exact exchange at every range. Elements beyond Ni bring spin–orbit coupling, except beside some lanthanides. Zero-point motion, narrowing wide gaps by up to 1 eV, is omitted. Allowing for both, over 39 solids (Riemelmoser et al., 2026, Nat. Commun. 17, 8323) its mean error was 0.1 eV for gaps under 4.5 eV and 0.4 above. HSE06 rivals it only below 2 eV. The DFT code gives the permittivity and the levels, and our own scripts find the band edges among them.", "caveats": ["This hybrid has no fitted number, but its authors chose r²SCAN as its base by agreement with measured band gaps, and this crystal may have been among those compared.", "Our PAW files hold the 4f electrons of Er in the core, as those of a trivalent ion, so its 4f moments and levels are left out unless a method treats that shell by name."]}, "notes": ["The 4f electrons of Er are held in the core, so this is the gap between the other bands, and any 4f level inside it is missed. The hybrid's stated error wasn't measured on such crystals.", "The DFT code can't include spin–orbit coupling with that core."], "values": {"band_gap_by_DD-r²SCANH_in_eV": 3.7, "excess_of_the_least_direct_gap_over_the_band_gap_by_DD-r²SCANH_in_eV": 0.1, "electronic_permittivity_by_r²SCAN": 5.06}, "structure": {"cell": {"a": 4.092, "b": 15.799, "c": 10.8}, "sites": [["Cs", "4c", 0, 0.2587, 0.25], ["Er", "4a", 0, 0, 0], ["Zn", "4c", 0, 0.5407, 0.25], ["Se", "4c", 0, 0.946, 0.25], ["Se", "8f", 0, 0.3817, 0.5564]], "relaxed_in": "r²SCAN+rVV10", "starting_structure": "a measured one from the Crystallography Open Database"}, "notes_on_the_results": {"notes": ["The DFT code calculated the crystal as relaxed in r²SCAN+rVV10, with no atom moved, in the dielectric-dependent hybrid DD-r²SCANH, which here is r²SCAN with 19.8% exact exchange at every range.", "That share is the inverse of the electronic permittivity, which by perturbation theory in r²SCAN is 5.06, the mean of the principal values 4.18, 5.47 and 5.52.", "Band gap in DD-r²SCANH, without spin–orbit coupling: 3.70 eV, indirect, from Γ to the zone-boundary point k = (0, 1, 0). The least direct gap is 3.80 eV, at the zone-boundary point k = (0, 1, 0). Here k is in the reciprocal axes of the conventional cell."]}, "run_times": {"this_calculation": ["r²SCAN DFPT permittivity and Born charges with their ground state (12 atoms, 81 k-points, 768-point k-mesh for the field's response in a reduced basis): 7.6 min on 16 vCPUs (Intel Xeon).", "r²SCAN-based global hybrid single point with band energies (12 atoms, 48 k-points, bands at 1 k-point): 1.7 min on 16 vCPUs (AMD EPYC).", "Together these used 2.5 vCPU-hours."]}}